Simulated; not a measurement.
{"formula": "Ag3BrCl3", "space_group": "P2_1/m", "property": "orbital make-up of the electronic states", "method": {"name": "r²SCAN+rVV10, with Löwdin's projections of the states", "program": "our DFT code", "known_error": "In our tests on 61 crystals, our DFT code and VASP agreed within 0.05 eV on a centre and 1 point on a share nine times in ten, but another choice of orbitals often changes a share by 10 to 60% of itself, and typically moves a centre by 0.1 eV, or by 0.3 for an early metal's d and 0.7 for a metal's p."}, "notes": ["Our DFT code projects the states on free atoms' orbitals, made orthogonal by Löwdin's method, and our own script averages over energy, so counts and shares are approximate.", "A shell's centre is the mean energy of the middle 80% of its filled states, over all its element's atoms, and its marks are the means around their 10% and 90% points. Its count includes its share of the bonds, so a formally empty shell has one too.", "Energies are from the Fermi level, and states are counted down to −12 eV, or −17 for Br 4p and Cl 3p. A shell may have gaps between its marks, so its centre is a mean and needn't be a level. Weight in a distant band can pull a mark far out, and the centre too.", "Densities of states are of both spins, and are converged to about 5%, except beside narrow peaks and in dips. Those at the Fermi level are averaged over about 0.1 eV, so beside a steep edge they take in its tail.", "The rest of the states lies in shells that aren't named, such as most elements' outer s, or in no orbital, as between the atoms. Most metals' empty p shells aren't projected on, so their neighbours' counts and shares take in part of that weight.", "These states are calculated without spin–orbit coupling, which would split Br 4p."], "caution": "The crystal's structure or ground state is in some doubt; see the notes after the results.", "structure": {"cell": {"a": 8.46, "b": 5.253, "c": 7.803, "beta": 113.76}, "sites": [["Ag", "2e", 0.1323, 0.25, 0.4451], ["Ag", "2e", 0.124, 0.25, -0.0545], ["Ag", "2e", 0.6186, 0.25, 0.1925], ["Br", "2e", 0.367, 0.25, 0.3038], ["Cl", "2e", 0.382, 0.25, 0.8071], ["Cl", "2e", 0.8916, 0.25, 0.5792], ["Cl", "2e", 0.8639, 0.25, 0.0774]], "relaxed_in": "r²SCAN+rVV10", "starting_structure": "a calculated one from the Alexandria database"}, "values": {"filled_shells": {"Ag 4d": {"electrons_per_atom": 9.8, "centre_eV": -2.74, "lower_mark_eV": -4.4, "upper_mark_eV": -1.2}, "Br 4p": {"electrons_per_atom": 5.4, "centre_eV": -2.13, "lower_mark_eV": -4.5, "upper_mark_eV": -0.5}, "Cl 3p": {"electrons_per_atom": 5.5, "centre_eV": -3.26, "lower_mark_eV": -5.0, "upper_mark_eV": -0.8}}, "states_at_the_fermi_level_per_eV_per_atom": 0.57, "mean_states_per_eV_per_atom_in_ranges_from_the_fermi_level": {"−1.5 to 0 eV": 0.93, "−0.3 to 0 eV": 0.63, "0 to 0.3 eV": 0.33, "0 to 1.5 eV": 0.095}, "shares_at_the_fermi_level_percent": {"Ag 4d": 41, "Cl 3p": 33, "Br 4p": 24, "the rest": 2}, "states_at_the_fermi_level_per_eV_per_atom_of_its_element": {"Ag 4d": 0.54, "Br 4p": 0.96, "Cl 3p": 0.45}}, "ground_state": {"method": "r²SCAN+rVV10", "program": "our DFT code", "energy_above_hull_meV_per_atom": 12, "magnetic_order": "none"}, "notes_on_the_results": {"notes": ["Within 1.5 eV of the Fermi level the density of states, per eV and atom and averaged over about 0.1 eV, is highest (1.23) at −0.70 eV. Within 1.5 eV of the Fermi level it is lowest (0.000) at +1.45 eV.", "The remaining notes are on the crystal's structure and ground state.", "The crystal's relaxation moved far from the starting structure.", "Started from a learned potential's guess instead, DFT relaxes the crystal into another form, with space group P2_1/m and 22.91 Å³ per atom, which is 8 meV per atom lower, and which the energy above the hull doesn't count.", "By the formula's charges, there are holes on its Ag or its anions, which r²SCAN+rVV10 may spread too far. So the real crystal may have moments or a gap, as most other salts with such holes do in our calculations."]}, "run_times": {"this_property": ["Our DFT code, r²SCAN+rVV10 single point with density of states (14 atoms, 175 k-points, 1,053-point k-mesh for the density of states): 2.1 min on 16 vCPUs (Intel Xeon)."]}}